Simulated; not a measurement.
{"formula": "Sr2Zn3In4Sn", "space_group": "P-4m2", "property": "Bader charges", "method": {"name": "r²SCAN, with Bader's analysis of the density", "program": "our DFT code", "known_error": "In our tests on over 100 crystals, our DFT code's and VASP's mean charges of an element differed by 0.01 e in the median, and by about 0.3 e at most, in perchlorates, where our DFT code's match a calculation with all the electrons."}, "notes": ["Sites are numbered by element in the order of the structure's list, and are given only where an element's atoms differ by 0.05 e or more.", "A Bader charge is not an oxidation state: in a salt it's usually smaller, and in an alloy it also counts how the atoms share the space.", "Our own script averages the atoms' charges, and gives any maximum of the density on a bond between two like atoms of a non-metal or metalloid to those atoms.", "Electrons between the atoms, as in an electride, count as an atom's unless the density has a maximum there.", "The values leave out spin–orbit coupling."], "structure": {"cell": {"a": 4.583, "c": 11.933}, "sites": [["Sr", "2g", 0, 0.5, 0.2587], ["Zn", "1a", 0, 0, 0], ["Zn", "2g", 0, 0.5, 0.6327], ["In", "1c", 0.5, 0.5, 0.5], ["In", "1d", 0, 0, 0.5], ["In", "2g", 0, 0.5, 0.8531], ["Sn", "1b", 0.5, 0.5, 0]], "relaxed_in": "r²SCAN", "starting_structure": "a calculated one from the Alexandria database"}, "values": {"mean_charges_e": {"Sr": 1.39, "Zn": -0.35, "In": -0.34, "Sn": -0.38}, "charges_of_unlike_sites_e": {"Zn1": -0.19, "Zn2": -0.42, "In1": -0.26, "In2": -0.27, "In3": -0.42}, "mean_basin_volumes_Å3": {"Sr": 21.1, "Zn": 21.8, "In": 28.2, "Sn": 30.2}}, "ground_state": {"method": "r²SCAN", "program": "our DFT code", "energy_above_hull_meV_per_atom": 51, "magnetic_order": "none"}, "run_times": {"this_property": ["Our DFT code, r²SCAN single point with Bader charges (10 atoms, 384 k-points): 38 s on 4 vCPUs (AMD EPYC)."]}}